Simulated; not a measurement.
{"formula": "Cs2I4O11", "space_group": "P2_1/c", "property": "orbital make-up of the electronic states", "method": {"name": "r²SCAN, with Löwdin's projections of the states", "program": "our DFT code", "known_error": "In our tests on 61 crystals, our DFT code and VASP agreed within 0.05 eV on a centre and 1 point on a share nine times in ten, but another choice of orbitals often changes a share by 10 to 60% of itself, and typically moves a centre by 0.1 eV, or by 0.3 for an early metal's d and 0.7 for a metal's p."}, "notes": ["Our DFT code projects the states on free atoms' orbitals, made orthogonal by Löwdin's method, and our own script averages over energy, so counts and shares are approximate.", "A shell's centre is the mean energy of the middle 80% of its filled states, over all its element's atoms, and its marks are the means around their 10% and 90% points. Its count includes its share of the bonds, so a formally empty shell has one too.", "What a shell has below the lowest energy that is counted, as in the 2s bands of N, O and F, is left out, so its count can be short.", "Energies are from the valence-band top, and states are counted down to −12 eV, or −17 for Cs 5p. A shell may have gaps between its marks, so its centre is a mean and needn't be a level. Weight in a distant band can pull a mark far out, and the centre too.", "The shares of the highest filled and the lowest empty state are means over any states that are degenerate with them. Those within 0.3 eV can differ, since a flatter band nearby can outweigh that state.", "The rest of the states lies in shells that aren't named, such as most elements' outer s, or in no orbital, as between the atoms. Most metals' empty p shells aren't projected on, so their neighbours' counts and shares take in part of that weight.", "The empty d shell of Cs isn't projected on, so the other atoms' shares take in part of that weight.", "These states are calculated without spin–orbit coupling, which would split Cs 5p and I 5p.", "The remaining notes are on the crystal's structure and ground state.", "The gap in r²SCAN is typically 20 to 30% too narrow, by our tests."], "values": {"filled_shells": {"Cs 5p": {"electrons_per_atom": 6.0, "centre_eV": -6.02, "lower_mark_eV": -6.2, "upper_mark_eV": -5.3}, "I 5p": {"electrons_per_atom": 2.2, "centre_eV": -5.0, "lower_mark_eV": -8.0, "upper_mark_eV": -2.2}, "O 2p": {"electrons_per_atom": 4.9, "centre_eV": -2.22, "lower_mark_eV": -5.7, "upper_mark_eV": -0.6}}, "shares_within_0.3_eV_of_the_valence_band_top_percent": {"O 2p": 82, "I 5p": 7, "the rest": 12}, "shares_within_0.3_eV_of_the_conduction_band_bottom_percent": {"I 5p": 54, "O 2p": 32, "the rest": 15}, "shares_of_the_highest_filled_state_percent": {"O 2p": 79, "I 5p": 8, "the rest": 14}, "shares_of_the_lowest_empty_state_percent": {"I 5p": 55, "O 2p": 30, "the rest": 15}}, "structure": {"cell": {"a": 12.818, "b": 7.474, "c": 16.241, "beta": 121.85}, "sites": [["Cs", "4e", 0.1247, 0.2459, 0.0606], ["Cs", "4e", 0.37, 0.2474, 0.4288], ["I", "4e", 0.009, 0.5166, 0.2343], ["I", "4e", 0.2324, 0.7207, 0.731], ["I", "4e", 0.27, 0.7232, 0.4953], ["I", "4e", 0.4929, 0.037, 0.738], ["O", "4e", 0.0613, 0.7455, 0.7202], ["O", "4e", 0.0776, 0.5317, 0.8936], ["O", "4e", 0.1074, 0.1147, 0.2501], ["O", "4e", 0.1583, 0.6781, 0.6033], ["O", "4e", 0.1635, 0.548, 0.4208], ["O", "4e", 0.2371, 0.5387, 0.2347], ["O", "4e", 0.3286, 0.7066, 0.9201], ["O", "4e", 0.3867, 0.1142, 0.2433], ["O", "4e", 0.3975, 0.0349, 0.6078], ["O", "4e", 0.3979, 0.5791, 0.5774], ["O", "4e", 0.4109, 0.7452, 0.7521]], "relaxed_in": "r²SCAN", "starting_structure": "a measured one from the Crystallography Open Database"}, "ground_state": {"method": "r²SCAN", "program": "our DFT code", "energy_above_hull_meV_per_atom": 0, "magnetic_order": "none"}, "notes_on_the_results": {"notes": ["The highest energy at which Cs 5p holds most of the states is −5.82 eV, with no empty range between that and the next filled states."]}, "run_times": {"this_property": ["Our DFT code, r²SCAN single point with density of states (68 atoms, 36 k-points, 160-point k-mesh for the density of states): 15 min on 16 vCPUs (Intel Xeon)."]}}